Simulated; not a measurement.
{"formula": "Fe2Pd8Zn", "space_group": "C2/m", "property": "magnetic ground state among collinear orders", "method": {"name": "r²SCAN", "program": "dft", "known_error": "On metals of V to Ni other than oxides and halides in our tests, it told rightly whether a magnet has a net moment or is an antiferromagnet in 82 of 96, made strong magnets' net moments 14% too large on average, and gave moments to 13 of 22 that have no magnetic order. Its competing phases and elements may have used any of our builds. Put on one zero, their energies agreed within 0.13 meV per atom in nine of ten, but about one magnetic run in fifty ended in another state."}, "notes": ["The moments are spins alone, and a site's is that within a sphere whose radius is about 0.4 of its atom's shortest bond.", "A label such as Pd1 counts that element's sites, in the structure's order.", "Moments that are too large can reverse the polarisation's sign, as they do in iron.", "r²SCAN puts the magnetic metals Cr, Fe and Co too low in energy beside many of their compounds, so one that has been made can seem unstable, most of all where that element is among its competing phases.", "In our tests r²SCAN made most magnetic metals' net moments too large, a few by over half. A weak moment can be several times too large, and even a large one may not be real."], "caution": "Some of these results are doubtful; see the notes after them.", "structure": {"cell": {"a": 13.698, "b": 3.959, "c": 6.089, "beta": 105.86}, "sites": [["Fe", "4i", 0.2772, 0, 0.3484], ["Pd", "4i", 0.0995, 0, 0.462], ["Pd", "4i", 0.1787, 0, 0.9207], ["Pd", "4i", 0.3528, 0, 0.795], ["Pd", "4i", 0.4568, 0, 0.2663], ["Zn", "2a", 0, 0, 0]], "relaxed_in": "r²SCAN", "starting_structure": "a calculated one from the Alexandria database"}, "values": {"magnetic_order": "ferromagnetic", "kind_of_order_is_decided_in_this_method": true, "net_moment_μB_per_formula_unit": 8.57, "magnetisation_T": 0.63, "site_moments_μB": {"Fe": 3.5, "Pd1": 0.26, "Pd2": 0.24, "Pd3": 0.25, "Pd4": 0.18}, "spin_polarisation_at_fermi_level_percent": -56, "list_of_orders": [{"order": "parallel spins", "energy_meV_per_magnetic_atom": 0}, {"order": "spins opposed in none of the Fe–Fe pairs at 2.94 Å, none at 4.55 Å and all at 5.87 Å", "energy_meV_per_magnetic_atom": 12.7}, {"order": "spins opposed in none of the Fe–Fe pairs at 2.94 Å, half at 4.55 Å and all at 5.87 Å", "energy_meV_per_magnetic_atom": 31}, {"order": "spins opposed in none of the Fe–Fe pairs at 2.94 Å, all at 4.55 Å and none at 5.87 Å", "energy_meV_per_magnetic_atom": 43}, {"order": "spins opposed in all of the Fe–Fe pairs at 2.94 Å, none at 4.55 Å and all at 5.87 Å", "energy_meV_per_magnetic_atom": 75}]}, "ground_state": {"method": "r²SCAN", "program": "dft", "energy_above_hull_meV_per_atom": 24}, "notes_on_the_results": {"notes": ["By their coarse meshes of k-points, the list's energies can be several meV off.", "The polarisation is averaged over about 0.1 eV, and is negative since it favours the minority spin.", "This is the lowest state found from 14 collinear starts. The list's distances and energies, per Fe, are from rougher runs with fewer k-points, on the structure relaxed from parallel spins. With the two compared states relaxed and with the full k-points, the best other state lies 14.6 meV per Fe higher. The list leaves out further states, from +51 up."]}}